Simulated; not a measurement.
{"series": "Ions by the loss of NH2 from Sb(NH2)ₙ, in the gas", "what_changes": "the number of NH2 ligands, n", "about": "These values are gathered from the members' own records, and the series may have further members that aren't given here. A pair of members is compared in the methods that have both. The methods disagree on it if two put it in opposite orders, each by more than any stated margin, and it's otherwise too close to tell if one is within that margin. Signs are counted likewise. A percentage is null where the mean size is within the margin. Agreement between methods doesn't show that they're right.", "quantities": [{"quantity": "the threshold at 0 K of dissociative attachment, with the electron on what is lost, in eV", "methods_and_checks": ["A threshold is the least energy that an electron has to bring for the parts at rest, with no barrier or resonance calculated, and a negative one means that the step gives out energy. Single points in PySCF, in a triple-zeta basis with diffuse functions (quadruple zeta for CCSD(T)), on ωB97X-D3(BJ) structures, with a shared spin–orbit shift and, unless the value is vertical, zero-point energy. A member may never have been made. Each ion has the lowest form that any start reached. Other isomers weren't searched for, and may lie lower. Thresholds of attachment aren't checked against measurements."], "members": [{"member": "e⁻ + Sb(NH2) → Sb + NH2⁻", "note": "The singlet of Sb(NH2) lies too close to its triplet to be sure of its spin.", "ωB97M-V": 1.72, "PBE0-D3(BJ)": 1.81, "r²SCAN-D4": 1.77, "B2GP-PLYP-D3(BJ)": 1.68, "CCSD(T)": 1.53}, {"member": "e⁻ + Sb(NH2)2 → Sb(NH2) + NH2⁻", "note": "The singlet of Sb(NH2) lies too close to its triplet to be sure of its spin.", "ωB97M-V": 1.95, "PBE0-D3(BJ)": 2.01, "r²SCAN-D4": 1.95, "B2GP-PLYP-D3(BJ)": 1.93, "CCSD(T)": 1.86}, {"member": "e⁻ + Sb(NH2)3 → Sb(NH2)2 + NH2⁻", "ωB97M-V": 2.24, "PBE0-D3(BJ)": 2.28, "r²SCAN-D4": 2.2, "B2GP-PLYP-D3(BJ)": 2.24, "CCSD(T)": 2.24}], "agreement": {"margin": 0.05, "all methods": {"on_each_member's_sign": {"agree": 3, "disagree": 0}, "on_each_pair's_order": {"agree": 3, "disagree": 0}}, "PBE0-D3(BJ) against ωB97M-V": {"on_each_member's_sign": {"agree": 3, "disagree": 0}, "on_each_pair's_order": {"agree": 3, "disagree": 0}, "mean_difference": 0.0633, "mean_absolute_difference_as_percent_of_the_mean_size": 3.2, "mean_absolute_difference_in_changes_between_members_as_percent_of_their_mean_size": 9.6}, "r²SCAN-D4 against ωB97M-V": {"on_each_member's_sign": {"agree": 3, "disagree": 0}, "on_each_pair's_order": {"agree": 3, "disagree": 0}, "mean_difference": 0.00333, "mean_absolute_difference_as_percent_of_the_mean_size": 1.5, "mean_absolute_difference_in_changes_between_members_as_percent_of_their_mean_size": 17.3}, "B2GP-PLYP-D3(BJ) against ωB97M-V": {"on_each_member's_sign": {"agree": 3, "disagree": 0}, "on_each_pair's_order": {"agree": 3, "disagree": 0}, "mean_difference": -0.02, "mean_absolute_difference_as_percent_of_the_mean_size": 1.0, "mean_absolute_difference_in_changes_between_members_as_percent_of_their_mean_size": 7.7}, "CCSD(T) against ωB97M-V": {"on_each_member's_sign": {"agree": 3, "disagree": 0}, "on_each_pair's_order": {"agree": 3, "disagree": 0}, "mean_difference": -0.0933, "mean_absolute_difference_as_percent_of_the_mean_size": 4.7, "mean_absolute_difference_in_changes_between_members_as_percent_of_their_mean_size": 36.5}}}, {"quantity": "the threshold at 0 K of dissociative ionisation, in eV", "methods_and_checks": ["A threshold is the least energy that an electron has to bring for the parts at rest, with no barrier or resonance calculated, and a negative one means that the step gives out energy. Single points in PySCF, in a triple-zeta basis with diffuse functions (quadruple zeta for CCSD(T)), on ωB97X-D3(BJ) structures, with a shared spin–orbit shift and, unless the value is vertical, zero-point energy. A member may never have been made. Each ion has the lowest form that any start reached. Other isomers weren't searched for, and may lie lower. The check that follows covers only the members that are marked as within it. On 16 measured thresholds of dissociative ionisation (of halomethanes, three hydrides and three carbonyls), ωB97M-V is off by a mean of 0.25 eV (2.1%), which passes the limit of 3% that was set beforehand, as do its trends."], "members": [{"member": "e⁻ + Sb(NH2) → Sb⁺ + NH2 + 2 e⁻", "note": "The singlet of Sb(NH2) lies too close to its triplet to be sure of its spin. One determinant may give only part of the spin–orbit lowering of the free Sb⁺, so thresholds that produce it may be too high.", "ωB97M-V": 10.97, "PBE0-D3(BJ)": 11.09, "r²SCAN-D4": 11.17, "B2GP-PLYP-D3(BJ)": 10.93, "CCSD(T)": 10.96}, {"member": "e⁻ + Sb(NH2)2 → Sb(NH2)⁺ + NH2 + 2 e⁻", "ωB97M-V": 9.93, "PBE0-D3(BJ)": 9.92, "r²SCAN-D4": 9.89, "B2GP-PLYP-D3(BJ)": 9.84, "CCSD(T)": 9.9}, {"member": "e⁻ + Sb(NH2)3 → Sb(NH2)2⁺ + NH2 + 2 e⁻", "ωB97M-V": 9.34, "PBE0-D3(BJ)": 9.26, "r²SCAN-D4": 9.18, "B2GP-PLYP-D3(BJ)": 9.26, "CCSD(T)": 9.38}], "agreement": {"margin": 0.05, "all methods": {"on_each_member's_sign": {"agree": 3, "disagree": 0}, "on_each_pair's_order": {"agree": 3, "disagree": 0}}, "PBE0-D3(BJ) against ωB97M-V": {"on_each_member's_sign": {"agree": 3, "disagree": 0}, "on_each_pair's_order": {"agree": 3, "disagree": 0}, "mean_difference": 0.01, "mean_absolute_difference_as_percent_of_the_mean_size": 0.7, "mean_absolute_difference_in_changes_between_members_as_percent_of_their_mean_size": 12.3}, "r²SCAN-D4 against ωB97M-V": {"on_each_member's_sign": {"agree": 3, "disagree": 0}, "on_each_pair's_order": {"agree": 3, "disagree": 0}, "mean_difference": 0.0, "mean_absolute_difference_as_percent_of_the_mean_size": 1.3, "mean_absolute_difference_in_changes_between_members_as_percent_of_their_mean_size": 22.1}, "B2GP-PLYP-D3(BJ) against ωB97M-V": {"on_each_member's_sign": {"agree": 3, "disagree": 0}, "on_each_pair's_order": {"agree": 3, "disagree": 0}, "mean_difference": -0.07, "mean_absolute_difference_as_percent_of_the_mean_size": 0.7, "mean_absolute_difference_in_changes_between_members_as_percent_of_their_mean_size": 3.1}, "CCSD(T) against ωB97M-V": {"on_each_member's_sign": {"agree": 3, "disagree": 0}, "on_each_pair's_order": {"agree": 3, "disagree": 0}, "mean_difference": 0.0, "mean_absolute_difference_as_percent_of_the_mean_size": 0.3, "mean_absolute_difference_in_changes_between_members_as_percent_of_their_mean_size": 4.3}}}, {"quantity": "the threshold at 0 K of dissociative attachment, with the electron on what remains, in eV", "methods_and_checks": ["A threshold is the least energy that an electron has to bring for the parts at rest, with no barrier or resonance calculated, and a negative one means that the step gives out energy. Single points in PySCF, in a triple-zeta basis with diffuse functions (quadruple zeta for CCSD(T)), on ωB97X-D3(BJ) structures, with a shared spin–orbit shift and, unless the value is vertical, zero-point energy. A member may never have been made. Each ion has the lowest form that any start reached. Other isomers weren't searched for, and may lie lower. Thresholds of attachment aren't checked against measurements."], "members": [{"member": "e⁻ + Sb(NH2) → Sb⁻ + NH2", "note": "The singlet of Sb(NH2) lies too close to its triplet to be sure of its spin.", "ωB97M-V": 1.32, "PBE0-D3(BJ)": 1.3, "r²SCAN-D4": 1.22, "B2GP-PLYP-D3(BJ)": 1.36, "CCSD(T)": 1.27}, {"member": "e⁻ + Sb(NH2)2 → Sb(NH2)⁻ + NH2", "ωB97M-V": 1.65, "PBE0-D3(BJ)": 1.64, "r²SCAN-D4": 1.58, "B2GP-PLYP-D3(BJ)": 1.68, "CCSD(T)": 1.62}, {"member": "e⁻ + Sb(NH2)3 → Sb(NH2)2⁻ + NH2", "ωB97M-V": 1.99, "PBE0-D3(BJ)": 1.98, "r²SCAN-D4": 1.94, "B2GP-PLYP-D3(BJ)": 2.02, "CCSD(T)": 2.0}], "agreement": {"margin": 0.05, "all methods": {"on_each_member's_sign": {"agree": 3, "disagree": 0}, "on_each_pair's_order": {"agree": 3, "disagree": 0}}, "PBE0-D3(BJ) against ωB97M-V": {"on_each_member's_sign": {"agree": 3, "disagree": 0}, "on_each_pair's_order": {"agree": 3, "disagree": 0}, "mean_difference": -0.0133, "mean_absolute_difference_as_percent_of_the_mean_size": 0.8, "mean_absolute_difference_in_changes_between_members_as_percent_of_their_mean_size": 1.5}, "r²SCAN-D4 against ωB97M-V": {"on_each_member's_sign": {"agree": 3, "disagree": 0}, "on_each_pair's_order": {"agree": 3, "disagree": 0}, "mean_difference": -0.0733, "mean_absolute_difference_as_percent_of_the_mean_size": 4.4, "mean_absolute_difference_in_changes_between_members_as_percent_of_their_mean_size": 7.5}, "B2GP-PLYP-D3(BJ) against ωB97M-V": {"on_each_member's_sign": {"agree": 3, "disagree": 0}, "on_each_pair's_order": {"agree": 3, "disagree": 0}, "mean_difference": 0.0333, "mean_absolute_difference_as_percent_of_the_mean_size": 2.0, "mean_absolute_difference_in_changes_between_members_as_percent_of_their_mean_size": 1.5}, "CCSD(T) against ωB97M-V": {"on_each_member's_sign": {"agree": 3, "disagree": 0}, "on_each_pair's_order": {"agree": 3, "disagree": 0}, "mean_difference": -0.0233, "mean_absolute_difference_as_percent_of_the_mean_size": 1.8, "mean_absolute_difference_in_changes_between_members_as_percent_of_their_mean_size": 9.0}}}]}